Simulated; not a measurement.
{"series": "Interstitial N at the dislocations of Au", "what_changes": "the dislocation", "about": "These values are gathered from the members' own records, and the series may have further members that aren't given here. A pair of members is compared in the methods that have both. The methods disagree on it if two put it in opposite orders, each by more than any stated margin, and it's otherwise too close to tell if one is within that margin. Signs are counted likewise. A percentage is null where the mean size is within the margin. Agreement between methods doesn't show that they're right.", "quantities": [{"quantity": "the binding energy at the best place found, in eV (positive for attraction)", "methods_and_checks": ["Plane-wave PAW DFT, on periodic arrays of dislocations 1 to 4 nm apart. PBEsol relaxed the structures, or RPBE those of Fe, Co and Ni, and the other methods are single points. This kind of calculation narrowly missed its check against measurements. r²SCAN gave 9 of 13 bindings within a factor of 1.5 (median error 18%), while H in Al, N in Fe, O in Ta and Ag in Al were 36 to 70% too weak. Differences between like cases had 13 of 16 signs right, but a median error of 53%, where 50% was allowed. That covers only the hosts Al, Fe, Ni, Cu, Ag, Ta and W."], "members": [{"member": "1/2⟨110⟩ 60° dislocation"}, {"member": "1/2⟨110⟩ edge dislocation", "r²SCAN": 0.5}]}]}